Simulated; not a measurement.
{"formula": "BaMoN3", "space_group": "C2/m", "property": "phonon spectrum", "method": {"name": "harmonic phonons by finite displacements in r²SCAN", "program": "Our DFT code for the forces and phonopy 4.13 for the interpolation, with our own scripts for the force constants and sums", "known_error": "In our tests of r²SCAN, 11 of 136 crystals with a measured structure had an imaginary mode, and in 7 crystals whose lowest mode was at 20i to 73i cm⁻¹, VASP's lay within 9 cm⁻¹ of it."}, "notes": ["The LO–TO splitting is from Born charges and ε∞ found by perturbation theory in our DFT code with r²SCAN.", "The zone's boundary is listed only where a wave doubles the cell.", "The dispersion's lines are in the reciprocal axes of the conventional cell, and run from Γ up to the wave that doubles the primitive cell. A point with * is interpolated, which is least sure for the lowest branches, and can make a real mode imaginary. At ζ = 0 the longitudinal modes have their shift for that direction. On a superlattice under 10 Å across, a low mode with * can be off by half or more, as one was in our test of HfVGe. Here the interpolation may well make the lowest modes too soft.", "A negative frequency is an imaginary one.", "Wavevectors q are in the reciprocal axes of the conventional cell."], "caution": "Some of these results are doubtful; see the notes after them.", "values": {"has_imaginary_modes": true, "most_imaginary_frequency_cm-1": -32, "most_imaginary_at": "q = (0, 1/3, 0)", "highest_frequency_cm-1": 1235, "optical_frequencies_at_gamma_cm-1": [42, 73, 76, 97, 108, 122, 128, 199, 209, 224, 296, 298, 326, 331, 342, 345, 396, 432, 461, 475, 483, 639, 655, 674, 851, 908, 1231], "frequencies_at_zone_boundary_cm-1": {"q = (0, 0, 1/2)": [39, 59, 62, 65, 75, 81, 107, 120, 129, 131, 178, 205, 224, 295, 302, 333, 337, 341, 352, 400, 422, 459, 476, 481, 639, 655, 678, 901, 957, 1233], "q = (1, 0, 1/2)": [44, 52, 53, 63, 64, 81, 104, 115, 117, 126, 195, 218, 226, 258, 297, 302, 324, 344, 372, 394, 434, 474, 490, 616, 647, 648, 648, 885, 910, 1235], "q = (1/2, 1/2, 0)": [44, 49, 65, 84, 101, 123, 124, 155, 163, 207, 225, 234, 248, 251, 283, 324, 346, 363, 384, 392, 401, 431, 519, 568, 579, 704, 708, 858, 880, 1232], "q = (1, 0, 0)": [53, 62, 63, 68, 77, 77, 91, 92, 112, 125, 202, 206, 218, 269, 292, 306, 332, 342, 381, 383, 449, 474, 491, 614, 648, 674, 675, 871, 890, 1234], "q = (1/2, 1/2, 1/2)": [54, 55, 56, 68, 79, 116, 119, 155, 162, 201, 226, 235, 242, 249, 289, 328, 332, 333, 391, 407, 420, 442, 517, 568, 576, 700, 715, 862, 877, 1232]}, "dispersion_cm-1": {"(ζ, 0, 0)": {"ζ = 0": [0, 0, 0, 57, 73, 76, 97, 108, 123, 128, 199, 209, 225, 296, 298, 329, 331, 342, 345, 396, 441, 475, 483, 639, 655, 662, 679, 851, 908, 1231], "ζ = 1/2*": [32, 36, 58, 65, 71, 83, 90, 99, 114, 128, 198, 210, 222, 284, 293, 313, 330, 344, 368, 388, 445, 474, 487, 625, 652, 669, 678, 858, 902, 1233], "ζ = 1": [53, 62, 63, 68, 77, 77, 91, 92, 112, 125, 202, 206, 218, 269, 292, 306, 332, 342, 381, 383, 449, 474, 491, 614, 648, 674, 675, 871, 890, 1234]}, "(0, ζ, 0)": {"ζ = 0": [0, 0, 0, 42, 73, 76, 97, 110, 122, 128, 199, 209, 225, 298, 322, 326, 342, 345, 364, 396, 432, 461, 483, 639, 642, 655, 674, 851, 908, 1231], "ζ = 1/3": [-32, 60, 63, 80, 102, 112, 119, 136, 150, 194, 212, 220, 243, 265, 298, 321, 357, 367, 378, 394, 403, 423, 538, 574, 582, 688, 710, 853, 889, 1232], "ζ = 1/2*": [14, 57, 72, 85, 101, 122, 124, 155, 162, 208, 227, 232, 240, 255, 295, 312, 346, 362, 382, 392, 406, 429, 538, 552, 579, 704, 709, 859, 879, 1232], "ζ = 1": [53, 62, 63, 68, 77, 77, 91, 92, 112, 125, 202, 206, 218, 269, 292, 306, 332, 342, 381, 383, 449, 474, 491, 614, 648, 674, 675, 871, 890, 1234]}, "(0, 0, ζ)": {"ζ = 0": [0, 0, 0, 42, 73, 76, 97, 108, 128, 168, 204, 209, 225, 296, 298, 329, 331, 342, 345, 396, 437, 461, 475, 483, 639, 655, 684, 908, 949, 1231], "ζ = 1/4*": [31, 39, 44, 60, 72, 74, 98, 104, 130, 162, 191, 206, 225, 295, 299, 331, 335, 344, 346, 397, 431, 460, 475, 482, 639, 655, 681, 904, 954, 1232], "ζ = 1/2": [39, 59, 62, 65, 75, 81, 107, 120, 129, 131, 178, 205, 224, 295, 302, 333, 337, 341, 352, 400, 422, 459, 476, 481, 639, 655, 678, 901, 957, 1233]}}, "density_of_states": {"bin_width_cm-1": 100, "percent_of_modes": [19, 14, 16, 16, 9, 6, 7, 3, 5, 1, 0, 0, 3], "percent_imaginary": 0.1}, "mean_frequency_cm-1": null, "zero_point_energy_meV_per_atom": null, "vibrational_entropy_J_per_K_mol_atoms": null, "isochoric_heat_capacity_J_per_K_mol_atoms": null}, "structure": {"cell": {"a": 13.652, "b": 3.895, "c": 6.54, "beta": 105.31}, "sites": [["Ba", "4i", 0.1051, 0, 0.3149], ["Mo", "4i", 0.3388, 0, 0.1214], ["N", "4i", 0.1886, 0, 0.9846], ["N", "4i", 0.3534, 0, 0.3976], ["N", "4i", 0.4705, 0, 0.0646]], "relaxed_in": "r²SCAN", "starting_structure": "a calculated one from the Alexandria database"}, "ground_state": {"method": "r²SCAN", "program": "our DFT code", "energy_above_hull_meV_per_atom": 68, "magnetic_order": "none"}, "notes_on_the_results": {"notes": ["The force constants are from frozen waves at 6 distinct wavevectors, on a superlattice that is at least 7 Å across. One more wave was calculated, where the interpolation was imaginary.", "There are imaginary modes at 1 of the 7 wavevectors that were calculated. The lowest calculated mode is 32i cm⁻¹ at q = (0, 1/3, 0). It has 40% of its kinetic energy on N, 37% on Ba and 23% on Mo. N moves furthest. So the crystal would distort at 0 K, unless zero-point motion prevents it. Heat can make such a structure stable, which harmonic phonons can't show.", "The optical frequencies at Γ are without the shift of the longitudinal modes, which takes none above the highest.", "The sums over the modes don't count as values, since they need every mode to be real. With every imaginary mode, which is 0.1% of all, taken as a real one of the same size, the sums over the zone give a mean frequency of 363 cm⁻¹, a zero-point energy of 67.5 meV per atom, and at 298 K an entropy of 23.6 and a heat capacity of 18.9 J/(K·mol of atoms). The lowest gap in the spectrum runs from 715 to 849 cm⁻¹.", "The remaining notes are on the crystal's structure and ground state.", "At its size, the gap in r²SCAN is typically 20 to 40% too narrow, by our tests, and can be under half the real one."]}, "run_times": {"this_property": ["Our DFT code, r²SCAN single point, 92 runs: from 9 s (10 atoms, 384 k-points) to 93 s (60 atoms, 60 k-points) on 16 vCPUs, summing to 48 min.", "Our DFT code, r²SCAN DFPT permittivity and Born charges with their ground state (10 atoms, 240 k-points, further k-points of its own for the field's response): 28 s on 16 vCPUs (AMD EPYC).", "phonopy, phonon spectrum and thermal properties from given force constants (10 atoms): 4 s on 4 vCPUs (AMD EPYC).", "phonopy, phonon density of states from given force constants (10 atoms): 2 s on 4 vCPUs (AMD EPYC).", "phonopy, phonon dispersion from given force constants (10 atoms): 1 s on 4 vCPUs (AMD EPYC).", "Together these used 13 vCPU-hours."]}}